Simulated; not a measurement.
{"formula": "Ta2Ru3Sn2", "space_group": "R3m", "property": "spin–orbit splittings at the band edges", "method": {"name": "r²SCAN with spin–orbit coupling", "program": "dft", "known_error": "In our tests on 11 semiconductors with no atom heavier than tellurium, r²SCAN's split-off energies were typically 5% under the measured ones (in Carrier and Wei, arXiv:cond-mat/0403409), while its gaps are usually too narrow, and its spin splittings have had only one test against measurement (Sakano et al., arXiv:1205.3005)."}, "notes": ["The bands, and so the gap, were made self-consistent with spin–orbit coupling, with no atom moved.", "Coordinates of k are in the reciprocal axes of the conventional cell.", "The remaining notes are on the crystal's structure and ground state.", "In an intermetallic compound, boride, carbide or silicide of a transition metal, the gap in r²SCAN can be too wide as well as too narrow."], "caution": "Some of these results are doubtful; see the notes after them.", "values": {"r²SCAN_gap_without_the_coupling_eV": 0.49, "r²SCAN_gap_with_the_coupling_eV": 0.46, "valence_top_at": "near k = (0.01, 0.01, 0.01)", "conduction_bottom_at": "zone-boundary point k = (0, 0.5, 1)", "valence_spin_splitting_meV": 18, "valence_spin_splitting_coefficient_α_eV_Å": 0.35, "conduction_spin_splitting_meV": 0, "conduction_spin_splitting_coefficient_α_eV_Å": 0.09}, "structure": {"cell": {"a": 4.431, "c": 21.524}, "sites": [["Ta", "3a", 0, 0, 0], ["Ta", "3a", 0, 0, 0.4939], ["Ru", "3a", 0, 0, 0.1239], ["Ru", "3a", 0, 0, 0.6198], ["Ru", "3a", 0, 0, 0.8724], ["Sn", "3a", 0, 0, 0.254], ["Sn", "3a", 0, 0, 0.743]], "relaxed_in": "r²SCAN", "starting_structure": "a calculated one from the Open Quantum Materials Database"}, "ground_state": {"method": "r²SCAN", "program": "dft", "energy_above_hull_meV_per_atom": 0, "magnetic_order": "none"}, "notes_on_the_results": {"notes": ["r²SCAN's gap with the coupling, 0.46 eV, is well under HSE06's with spin–orbit coupling, 0.84, which can make the spin splittings many times too large.", "Without the coupling, the valence edge at Γ has three levels within 44 meV. With it, the second pair of levels there lies 76 meV lower than the first, and the third 82 meV lower. The closest fit to one threefold level has a split-off energy of 66 meV, with the reverse of the coupling's sign in p orbitals. That doesn't count as a value, since the fit misses one of the levels by 8.4 meV.", "Without the coupling, the conduction edge isn't a threefold level that lies clear of the other bands, so it gets no split-off energy.", "Spins at the valence edge: the band's two branches lie 18 meV apart. The edge lies 0.030 Å⁻¹ from Γ, where time reversal makes them meet, and 5.1 meV higher than the band there. Near Γ they part by 2αk, with a linear coefficient α of 0.35 eV Å across [0 0 1] and next to nothing along it. The spins circle round the point at right angles to k, in Rashba's pattern. Their component along any one axis makes up at most 50% of their squared length, with each direction of k weighted by its splitting squared. Rashba's pattern makes up 100% of the spins' squared length, with the same weights.", "Spins at the conduction edge: the band's two branches lie within 1 meV of each other. Near the zone-boundary point k = (0, 0.5, 1) they part by 2αk, with a linear coefficient α of 0.09 eV Å along [1 0 0], under 0.05 roughly along [1 2 0], and next to nothing at right angles to both. The spins mix Rashba's pattern with Dresselhaus's. Their component along any one axis makes up at most 84% of their squared length, with each direction of k weighted by its splitting squared. The points that are equivalent to it, or nearly, have other axes, and over them all the share is 80%. Rashba's pattern makes up 71% of the spins' squared length, with the same weights."]}, "run_times": {"this_property": ["r²SCAN+SOC single point with band energies (7 atoms, 108 k-points, with a search for the band edges over many further k-points): 16 s on 16 vCPUs (AMD EPYC)."]}}